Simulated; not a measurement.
{"formula": "YNi2Sn", "space_group": "P6_3/mmc", "property": "relaxed structure and formation energy", "method": {"name": "r²SCAN", "program": "dft", "known_error": "On alloys and other crystals with few anions or none in our tests, it missed measured formation enthalpies by 0.05 eV per atom and volumes by 1.5% on average. Its competing phases and elements may have used any of our builds. Put on one zero, their energies agreed within 0.13 meV per atom in nine of ten, but about one magnetic run in fifty ended in another state."}, "notes": ["A learned potential took the relaxation's first steps, and DFT finished it. No distortion of lower symmetry was looked for, except any that an order of spins or orbitals brings, so the crystal may be unstable against one.", "The values with spin–orbit coupling rest on a further run, with no atom moved. All the others leave it out.", "The hull is built from a list of measured and predicted phases of these elements, in the same method. Most of those were relaxed by a learned potential and then loosely by DFT, which in a few left the potential's cell as it was.", "In our tests the cohesive energies of 22 transition metals missed by 0.4 eV per atom on average, and a compound carries its elements' errors in proportion.", "The states at the Fermi level are averaged over about 0.1 eV.", "The formation energy is relative to hcp Y (ferromagnetic in r²SCAN, unlike the real metal; the moments lower that metal by about 40 meV per Y atom), ferromagnetic fcc Ni and grey Sn.", "r²SCAN puts grey tin, the reference for Sn, about 0.1 eV per atom too far below white tin, the metal (against the real difference in Mehl et al., arXiv:2010.07168). So a metal's formation energy can be about 0.1 eV too high for each Sn atom, as our fit to measured intermetallics also finds, with a wide scatter. That changes its energy above the hull only where elemental Sn is a competing phase."], "structure": {"cell": {"a": 4.314, "c": 8.735}, "sites": [["Y", "2c", "1/3", "2/3", 0.25], ["Ni", "4f", "1/3", "2/3", 0.578], ["Sn", "2a", 0, 0, 0]], "relaxed_in": "r²SCAN", "before_relaxation": {"source": "a calculated one from the Alexandria database", "space_group": "P6_3/mmc", "cell": {"a": 4.363, "c": 8.718}, "sites": [["Y", "2c", "1/3", "2/3", 0.25], ["Ni", "4f", "1/3", "2/3", 0.5822], ["Sn", "2a", 0, 0, 0]]}}, "values": {"formation_energy_eV_per_atom": -0.512, "energy_above_hull_meV_per_atom": 30, "cohesive_energy_eV_per_atom": 4.68, "band_gap_eV": 0.0, "states_at_fermi_level_per_eV_per_atom": 0.55, "unenhanced_sommerfeld_coefficient_mJ_per_K2_per_mol_of_atoms": 1.3, "density_g_per_cm3": 7.67, "volume_Å3_per_atom": 17.6, "magnetic_order": "none", "formation_energy_with_spin_orbit_eV_per_atom": -0.513, "band_gap_with_spin_orbit_eV": 0.0, "states_at_fermi_level_with_spin_orbit_per_eV_per_atom": 0.56, "dimensions_of_bonding": 3, "is_polar": false, "nearest_neighbours_Å": {"Ni–Sn": 2.58, "Y–Ni": 2.86}, "neighbours": {"Y": "8 Ni (2 at 2.86 and 6 at 2.91 Å) and 6 Sn at 3.31 Å", "Ni": "3 Sn at 2.58 Å, 4 Ni (3 at 2.84 and 1 at 3.01 Å) and 4 Y (1 at 2.86 and 3 at 2.91 Å)", "Sn": "6 Ni at 2.58 Å and 6 Y at 3.31 Å [distorted icosahedron]"}, "lowest_mixture_of_other_formulas": [{"formula": "YNiSn", "space_group": "Pnma", "share_of_atoms": 0.562, "formation_energy_eV_per_atom": -0.708, "structure_is_from": "the Materials Project"}, {"formula": "YNi5Sn", "space_group": "P6_3/mmc", "share_of_atoms": 0.438, "formation_energy_eV_per_atom": -0.329, "structure_is_by_analogy": true}], "energy_above_that_mixture_meV_per_atom": 30}, "notes_on_the_results": {"notes": ["Learned potentials relaxed some other structures of this formula and put them higher, and DFT didn't calculate them. The nearest is in space group Fm-3m, and is estimated to lie about 60 meV per atom higher.", "The relaxed crystal is itself among the listed phases, one built by analogy with a form of YPt₂Sn.", "No lower state came from starting with parallel spins."]}, "run_times": {"relaxation_and_ground_state": ["The learned potential PET-OMat, first guess at the structure, which DFT may not use (8 atoms): 12 s on 4 vCPUs (AMD EPYC).", "r²SCAN single point, 5 runs (8 atoms): from 8 s (256 k-points, light settings) to 19 s (864 k-points) on 4 vCPUs (AMD EPYC), summing to 63 s.", "r²SCAN relaxation (8 atoms, 405 k-points, 5 steps): 21 s on 4 vCPUs (AMD EPYC).", "r²SCAN single point with band energies (8 atoms, 405 k-points, bands at 147 k-points): 20 s on 4 vCPUs (AMD EPYC).", "r²SCAN single point with density of states (8 atoms, 196 k-points, 1,568-point k-mesh for the density of states): 18 s on 4 vCPUs (AMD EPYC).", "r²SCAN+SOC single point with density of states (8 atoms, 196 k-points, 1,568-point k-mesh for the density of states): 16 s on 16 vCPUs (AMD EPYC).", "Together these used 13 vCPU-minutes."]}}